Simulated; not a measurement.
{"formula": "V4RuGa", "space_group": "P4/mmm", "property": "relaxed structure and formation energy", "method": {"name": "r²SCAN", "program": "dft", "known_error": "On magnetic metals in our tests, it missed measured formation enthalpies by 0.08 eV per atom and volumes by 2% on average. Its competing phases and elements may have used any of our builds. Put on one zero, their energies agreed within 0.13 meV per atom in nine of ten, but about one magnetic run in fifty ended in another state."}, "notes": ["A learned potential took the relaxation's first steps, and DFT finished it. No distortion of lower symmetry was looked for, except any that an order of spins or orbitals brings, so the crystal may be unstable against one.", "The hull is built from a list of measured and predicted phases of these elements, in the same method. Most of those were relaxed by a learned potential and then loosely by DFT, which in a few left the potential's cell as it was.", "In our tests the cohesive energies of 22 transition metals missed by 0.4 eV per atom on average, and a compound carries its elements' errors in proportion.", "The states at the Fermi level are averaged over about 0.1 eV.", "A label such as V1 counts that element's sites, in the structure's order.", "The formation energy is relative to bcc V, hcp Ru and α-Ga.", "Our list of phases has no other structure of this formula, so none was compared.", "r²SCAN can give a metal moments that are too large, or that the real one lacks, and can choose the wrong order."], "structure": {"cell": {"a": 3.02, "c": 8.971}, "sites": [["V", "2g", 0, 0, 0.3263], ["V", "2h", 0.5, 0.5, 0.1687], ["Ru", "1a", 0, 0, 0], ["Ga", "1d", 0.5, 0.5, 0.5]], "relaxed_in": "r²SCAN", "before_relaxation": {"source": "a calculated one from the Open Quantum Materials Database", "space_group": "P4/mmm", "cell": {"a": 3.035, "c": 8.788}, "sites": [["V", "2g", 0, 0, 0.327], ["V", "2h", 0.5, 0.5, 0.1724], ["Ru", "1a", 0, 0, 0], ["Ga", "1d", 0.5, 0.5, 0.5]]}}, "values": {"formation_energy_eV_per_atom": -0.282, "energy_above_hull_meV_per_atom": 74, "cohesive_energy_eV_per_atom": 4.92, "band_gap_eV": 0.0, "states_at_fermi_level_per_eV_per_atom": 0.42, "unenhanced_sommerfeld_coefficient_mJ_per_K2_per_mol_of_atoms": 0.99, "density_g_per_cm3": 7.6, "volume_Å3_per_atom": 13.63, "magnetic_order": "antiferromagnetic", "kind_of_order_is_decided_in_this_method": true, "net_moment_μB_per_formula_unit": 0.0, "dimensions_of_bonding": 3, "is_polar": false, "nearest_neighbours_Å": {"V–V": 2.56, "V–Ru": 2.62, "V–Ga": 2.64}, "neighbours": {"V1": "9 V (4 at 2.56, 4 at 3.02 and 1 at 3.12 Å), 4 Ga at 2.64 Å and 1 Ru at 2.93 Å", "V2": "9 V (4 at 2.56, 4 at 3.02 and 1 at 3.03 Å), 4 Ru at 2.62 Å and 1 Ga at 2.97 Å", "Ru": "10 V (8 at 2.62 and 2 at 2.93 Å) and 4 Ru at 3.02 Å", "Ga": "10 V (8 at 2.64 and 2 at 2.97 Å) and 4 Ga at 3.02 Å"}, "lowest_mixture_of_other_formulas": [{"formula": "V5RuGa2", "space_group": "P-4m2", "share_of_atoms": 0.667, "formation_energy_eV_per_atom": -0.364, "structure_is_by_analogy": true}, {"formula": "V3Ru", "space_group": "Immm", "share_of_atoms": 0.333, "formation_energy_eV_per_atom": -0.341, "structure_is_by_analogy": true}], "energy_above_that_mixture_meV_per_atom": 74}, "run_times": {"relaxation_and_ground_state": ["The learned potential PET-OMat, first guess at the structure, which DFT may not use (6 atoms): 18 s on 4 vCPUs (Intel Xeon).", "r²SCAN single point, 32 runs: from 9 s (6 atoms, 384 k-points, light settings) to 2.1 min (12 atoms, 192 k-points, spin-polarised, light settings) on 4 vCPUs, summing to 13 min.", "r²SCAN single point, 2 runs (12 atoms, spin-polarised, light settings): 5 s (192 k-points) and 11 s (200 k-points) on 16 vCPUs.", "r²SCAN relaxation, 4 runs (6 atoms, 432 k-points, spin-polarised): from 38 s (7 steps) to 51 s (6 steps) on 4 vCPUs (Intel Xeon), summing to 2.9 min.", "r²SCAN single point, 6 runs (12 atoms, spin-polarised, light settings): from 62 s (192 k-points) to 12 min (200 k-points) on 4 vCPUs, summing to 20 min.", "r²SCAN single point, 2 runs (12 atoms, spin-polarised, light settings): 31 s (192 k-points) and 2.1 min (200 k-points) on 16 vCPUs.", "r²SCAN single point with band energies (6 atoms, 1,024 k-points, bands at 247 k-points, spin-polarised): 25 s on 16 vCPUs (Intel Xeon).", "Together these used 3.3 vCPU-hours."]}}